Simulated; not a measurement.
{"formula": "C4H12AgNS5", "space_group": "Cc", "property": "refractive index and optical absorption", "method": {"name": "r²SCAN+rVV10 by independent particles, moved to HSE06's gap, without excitons, local fields, phonons or spin–orbit coupling", "program": "dft", "known_error": "In our tests on 54 crystals with direct gaps over 1.2 eV, it missed the refractive index measured below the gap by 3% on average, while Abbe numbers were about a quarter too high, and absorption near the edge was often only half the measured."}, "notes": ["Local fields would lower the index and the absorption most for light polarised perpendicular to its chains.", "The onsets share the error of HSE06's gap. In our tests on 80 compounds of Cu or Ag, HSE06 missed the measured gap by 0.35 eV on average, and was usually too narrow.", "The remaining notes are on the crystal's structure and ground state.", "r²SCAN+rVV10 puts Cu's and Ag's filled d levels too high, so such a compound's gap is typically 0.6 to 1.1 eV too narrow, and can close."], "structure": {"cell": {"a": 10.742, "b": 18.007, "c": 7.054, "beta": 124.45}, "sites": [["Ag", "4a", -0.0143, 0.0195, -0.0062], ["C", "4a", 0.0168, 0.3137, 0.0342], ["C", "4a", 0.0463, 0.3159, 0.7156], ["C", "4a", 0.0718, 0.4304, 0.9204], ["C", "4a", 0.2645, 0.3338, 0.1085], ["N", "4a", 0.0997, 0.3487, 0.9444], ["H", "4a", 0.0375, 0.2541, 0.0479], ["H", "4a", 0.06, 0.3373, 0.203], ["H", "4a", 0.0665, 0.2563, 0.738], ["H", "4a", 0.1166, 0.4531, 0.0905], ["H", "4a", 0.1107, 0.3413, 0.6565], ["H", "4a", 0.1319, 0.4542, 0.8517], ["H", "4a", 0.2807, 0.2739, 0.1137], ["H", "4a", 0.3005, 0.355, 0.2769], ["H", "4a", 0.3253, 0.3616, 0.0474], ["H", "4a", 0.3971, 0.174, 0.4148], ["H", "4a", 0.4264, 0.172, 0.0975], ["H", "4a", 0.4505, 0.0603, 0.3049], ["S", "4a", 0.1546, 0.1195, 0.9929], ["S", "4a", 0.178, 0.1482, 0.5345], ["S", "4a", 0.2043, 0.0729, 0.7775], ["S", "4a", 0.3445, 0.4311, 0.6547], ["S", "4a", 0.4501, 0.3314, 0.8072]], "relaxed_in": "r²SCAN+rVV10", "starting_structure": "a calculated one from the Materials Project"}, "values": {"refractive_index_at_long_wavelengths": 1.96, "electronic_permittivity": 3.85, "refractive_index_at_589_nm": 2.05, "refractive_index_at_589_nm_by_polarisation": {"at 17° from a": 1.96, "along b": 1.98, "at 18° from c": 2.2}, "birefringence_at_long_wavelengths": 0.162, "birefringence_at_589_nm": 0.234, "abbe_number": 12, "onset_of_direct_absorption_at_1_per_μm_eV": 2.84, "onset_above_band_gap_eV": 0.03, "onset_of_direct_absorption_at_10_per_μm_eV": 3.42, "direct_absorption_at_589_nm_per_μm": 0, "efficiency_of_an_ideal_solar_cell_0.5_μm_thick_by_direct_absorption_percent": 6.2}, "ground_state": {"method": "r²SCAN+rVV10", "program": "dft", "energy_above_hull_meV_per_atom": 89, "magnetic_order": "none"}, "notes_on_the_results": {"notes": ["Every transition is moved up by 0.83 eV, which makes the least direct gap 2.81 eV, as in HSE06. That is also its band gap, to within 0.02 eV.", "The transition across r²SCAN+rVV10's least direct gap, at Γ, is weak: its Kane energy 2|p|²/m is 0.02 eV, as a mean over polarisations. The first transition at that point whose mean Kane energy is 1 eV or more lies 1.01 eV higher.", "Some polarisation reaches 1 per μm at 2.81 eV, and at 3.33 eV all of them do, a spread of 0.52 eV. The first polarisation lies along b and the last nearly perpendicular to the bc plane, 90° apart.", "Up to 10 eV, the mean ε₂, smoothed, has 5 peaks, of which the lowest in energy and the most prominent are 0.43 at 3.0 eV, 2.0 at 3.9 eV, 2.5 at 4.8 eV and 3.4 at 6.5 eV.", "Sunlight (AM1.5G) offers 3.1 mA/cm² above the band gap of 2.81 eV, of which a film 500 nm thick on a mirror, with no reflection at its front, absorbs 2.7. With only the radiative loss of a perfect absorber with that gap, a film's efficiency would be 6.2%."]}, "run_times": {"this_property": ["HSE06 single point with band energies (46 atoms, 24 k-points, bands at 2 k-points): 55 s on 32 vCPUs (AMD EPYC).", "r²SCAN+rVV10 single point with independent-particle optics, 2 runs (46 atoms, 36 k-points): 47 s (1 k-point for the optics, 63 empty bands) and 16 min (126 empty bands) on 16 vCPUs (AMD EPYC).", "Together these used 4.9 vCPU-hours."]}}